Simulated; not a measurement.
{"formula": "Ba6NiPd2", "space_group": "C2/m", "property": "one free layer's structure and bands, and the energy to peel it off the crystal", "method": {"name": "r²SCAN+rVV10", "program": "dft", "known_error": "Layers with moments or a Hubbard U are all but untested against measurement, and in our tests of r²SCAN+rVV10 on others its exfoliation energies lay within the wide scatter of measurements for three crystals and 35% under the one measurement for a fourth, and of gapless layers only graphene has been compared, whose work function it put 0.3 eV too low."}, "notes": ["The layer's values leave out spin–orbit coupling.", "r²SCAN can give a metal moments that the real one lacks, so the layer's may be false, and so may the bands that it has with them.", "The layer was relaxed with about 14 Å of vacuum between its images, keeping its symmetry, and wasn't tested for distortions or unstable vibrations. Its cell is converged to about 0.3% by its stress, with any steps made between relaxations in fixed cells.", "The space group and the ground state are the bulk crystal's, as are the sizes of the errors in the later notes, though their warnings about the method hold for the layer too."], "caution": "Some of these results are doubtful; see the notes after them.", "values": {"exfoliation_energy_meV_per_Å2": 33.2, "exfoliation_energy_meV_per_atom": 198, "layer_band_gap_eV": 0.0, "layer_states_at_fermi_level_per_eV_per_atom": 0.85, "layer_work_function_eV": 2.36, "layer_magnetic_order": "ferromagnetic", "layer_net_moment_μB_per_formula_unit": 0.4, "layer_thickness_between_outermost_nuclei_Å": 3.36, "layer_strain_when_freed_percent": {"least": 0.2, "greatest": 0.4}, "layer_spacing_in_the_crystal_Å": 7.34, "shortest_contact_between_layers_Å": 4.71}, "structure": {"free_layer": {"layer_group_in_its_standard_setting": "c2/m11", "cell": {"a": 4.55, "b": 12.062, "gamma": 100.87}, "columns": ["element", "x", "y", "height_Å"], "atoms": [["Ba", 0.2224, 0.4447, -1.678], ["Ba", 0.5529, 0.1058, -1.637], ["Ba", 0.8921, 0.7841, -1.633], ["Ba", 0.1079, 0.2159, 1.633], ["Ba", 0.4471, 0.8942, 1.637], ["Ba", 0.7776, 0.5553, 1.678], ["Ni", 0.0, 0.0, 0.0], ["Pd", 0.6664, 0.3328, -0.01], ["Pd", 0.3336, 0.6672, 0.01]], "relaxed_in": "r²SCAN+rVV10"}, "bulk_crystal": {"cell": {"a": 19.657, "b": 4.54, "c": 9.031, "beta": 102.66}, "sites": [["Ba", "4i", 0.16, 0, 0.0895], ["Ba", "4i", 0.1698, 0, 0.5735], ["Ba", "4i", 0.4967, 0, 0.7675], ["Ni", "2a", 0, 0, 0], ["Pd", "4i", 0.3333, 0, 0.6676]], "relaxed_in": "r²SCAN+rVV10", "starting_structure": "a calculated one from the Alexandria database"}}, "ground_state": {"method": "r²SCAN+rVV10", "program": "dft", "energy_above_hull_meV_per_atom": 47, "magnetic_order": "none"}, "notes_on_the_results": {"notes": ["Those differ slightly, which adds to the error of any difference between the runs, and can by itself fail a check.", "Unlike the crystal, the free layer has moments, from a start with parallel spins, which alone was tried.", "The shortest contact between the crystal's layers is Ba–Ba, which may be partly a chemical bond, unlike those in the van der Waals crystals of our tests."]}, "run_times": {"this_property": ["r²SCAN+rVV10 single point, 9 runs (9 atoms, 540 k-points): 38 to 49 s each on 16 vCPUs (AMD EPYC), summing to 6.3 min.", "r²SCAN+rVV10 single point, 4 runs (9 atoms, 60 k-points, cell with vacuum): from 39 s to 16 min (spin-polarised) on 16 vCPUs (AMD EPYC), summing to 36 min.", "r²SCAN+rVV10 relaxation in a fixed cell, 5 runs (9 atoms, 60 k-points, spin-polarised, cell with vacuum): from 4.6 min to 5.9 min (both of those: 3 steps) on 16 vCPUs (AMD EPYC), summing to 27 min.", "r²SCAN+rVV10 single point with band energies (9 atoms, 60 k-points, bands at 88 k-points, spin-polarised, cell with vacuum): 9.7 min on 16 vCPUs (AMD EPYC).", "Together these used 21 vCPU-hours."]}}